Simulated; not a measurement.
{"formula": "YNb2Ga2", "space_group": "I4/mmm", "property": "optical response and colour of a metal", "method": {"name": "r²SCAN", "program": "dft", "known_error": "In our tests on 21 metals, its reflectance near 633 nm missed the measured one by 4 percentage points in the median, but by 19 to 28 in copper, TiN and AuAl₂, and in an earlier test by 38 in VN."}, "notes": ["The spectrum is that of independent particles, without local fields or spin–orbit coupling. The free electrons' damping isn't calculated, but taken as 0.1 eV. The transitions between bands are smeared by 0.1 eV, and their lifetimes, which would smooth peaks and dips, are left out.", "A reflectance is a flat surface's at normal incidence, and the colour is that of its mirror reflection in daylight. They and ε are means over polarisations. The film is free-standing and has that mean ε, and the sunlight is AM1.5G. The sphere is far smaller than the wavelength, and a value for a range is a mean over photon energy. The dip is the lowest clear local minimum from 390 to 750 nm, and its place is only rough.", "The lowest plasmon is taken as the first energy at which ε₁ rises through zero with an ε₂ under 2, or under 5 if that zero is sharp. The strongest peak of energy loss can lie far higher. Over 8 eV ε₁ often grazes zero, so the plasmon can be many eV wide, and another zero could have counted. Its energy hasn't been tested against measurement."], "structure": {"cell": {"a": 3.97, "c": 12.453}, "sites": [["Y", "2a", 0, 0, 0], ["Nb", "4d", 0, 0.5, 0.25], ["Ga", "4e", 0, 0, 0.4015]], "relaxed_in": "r²SCAN", "starting_structure": "a calculated one from the Alexandria database"}, "values": {"unscreened_plasma_energy_of_free_electrons_eV": 5.05, "least_unscreened_plasma_energy_over_polarisations_eV": 4.28, "polarisation_of_plasmon_and_onset": "across c", "lowest_plasmon_eV": 15.97, "interband_onset_eV": null, "reflectance_percent": {"450 nm": 53, "550 nm": 50, "633 nm": 42, "650 nm": 41}, "permittivity_at_633_nm": {"ε1": 8.6, "ε2": 14}, "dip_in_reflectance": {"wavelength_nm": 670, "reflectance_percent": 40}, "interband_ε2": {"0.5 eV": 34, "0.75 eV": 21, "1 eV": 18, "1.25 eV": 20, "1.5 eV": 14, "2 eV": 15, "3 eV": 21, "5 eV": 8.0}, "colour_CIELAB": {"L*": 75, "a*": -3, "b*": -5, "C*": 6}, "sunlight_absorbed_by_an_opaque_piece_percent": 45, "daylight_through_a_10_nm_film_percent": 23, "width_of_hyperbolic_range_eV": 0.0, "absorption_of_a_small_sphere_in_water_um2_per_um3": {"400 to 700 nm": 11, "700 to 1350 nm": 7.9}, "mean_interband_ε2_from_800_to_2500_nm": 20}, "ground_state": {"method": "r²SCAN", "program": "dft", "energy_above_hull_meV_per_atom": 85, "magnetic_order": "none"}, "notes_on_the_results": {"notes": ["The free electrons' plasma energy is 5.05 eV (5.4 across c and 4.3 along c). The plasmon is given for light polarised across c, where the crystal conducts best. That polarisation's ε₁ first rises through zero at 1.69 eV, but with an ε₂ of 12 that is too damped to count as a plasmon. The lowest zero that is sharp, or has little loss, is the plasmon at 15.97 eV.", "Up to 8 eV, the mean ε₂ of the transitions between bands has local peaks of 21 at 2.8 eV and 7.7 at 7.1 eV. For light polarised across c, the ε₂ of the transitions between bands is already over 1 at 0.3 eV, the lowest energy that is looked at, so no onset is given. A clear window, in which it stays under 1 just above the plasmon, is looked for only where the plasmon lies under 5 eV.", "At 633 nm, depending on the polarisation, it reflects 41% across c and 44% along c, a contrast of 2 points by the unrounded values.", "Between 0.5 and 5 eV, a small sphere of it in water absorbs with its most prominent peak at 1.71 eV, where its cross-section for each volume is 12 μm² per μm³ and ε is 0.67 + 12i for the polarisation that absorbs most. By 5 eV that cross-section has risen further, to 65. The sphere's plasmon needs ε₁ near −3.5 and a small ε₂.", "From 5.33 eV to 5.97 eV, ε₁ is negative for one polarisation and positive for another, and that is the widest of several such stretches. But to count as hyperbolic it has to be larger in size than ε₂ in both, and no such range is 0.05 eV wide. Within that stretch it comes nearest at 5.56 eV, where ε is −1.2 + 7.7i across c and 1.1 + 7.5i along c."]}, "run_times": {"this_property": ["r²SCAN single point with independent-particle optics (5 atoms, 800 k-points, 400-point k-mesh for the optics, 77 bands, k·p interpolation between the k-points): 40 s on 4 vCPUs (AMD EPYC)."]}}